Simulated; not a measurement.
{"formula": "C3H2CuN7", "space_group": "P2_1/c", "property": "spin–orbit splittings at the band edges", "method": {"name": "r²SCAN with spin–orbit coupling", "program": "dft", "known_error": "In our tests on 11 semiconductors with no atom heavier than tellurium, r²SCAN's split-off energies were typically 5% under the measured ones (in Carrier and Wei, arXiv:cond-mat/0403409), while its gaps are usually too narrow, and its spin splittings have had only one test against measurement (Sakano et al., arXiv:1205.3005)."}, "notes": ["The bands, and so the gap, were made self-consistent with spin–orbit coupling, with no atom moved.", "The crystal has an inversion, which with time reversal keeps every level twofold, so no band's spins are split.", "Coordinates of k are in the reciprocal axes of the conventional cell.", "The remaining notes are on the crystal's structure and ground state.", "The gap in r²SCAN+rVV10 is typically 20 to 30% too narrow, by our tests."], "structure": {"cell": {"a": 8.326, "b": 9.816, "c": 6.521, "beta": 106.11}, "sites": [["Cu", "4e", 0.0905, 0.1679, 0.0682], ["C", "4e", 0.2016, 0.5002, 0.9769], ["C", "4e", 0.3241, 0.094, 0.6015], ["C", "4e", 0.4454, 0.6639, 0.6997], ["N", "4e", 0.0248, 0.5995, 0.723], ["N", "4e", 0.0581, 0.6789, 0.8938], ["N", "4e", 0.1144, 0.0154, 0.2717], ["N", "4e", 0.1701, 0.6196, 0.0547], ["N", "4e", 0.3066, 0.2289, 0.6039], ["N", "4e", 0.4567, 0.2287, 0.2294], ["N", "4e", 0.4745, 0.05, 0.7239], ["H", "4e", 0.3196, 0.6717, 0.5968], ["H", "4e", 0.4817, 0.1239, 0.2507]], "relaxed_in": "r²SCAN+rVV10", "starting_structure": "a measured one from the Crystallography Open Database"}, "values": {"r²SCAN_gap_without_the_coupling_eV": 2.32, "r²SCAN_gap_with_the_coupling_eV": 2.3, "valence_top_at": "near k = (0, 0.42, 0)", "conduction_bottom_at": "zone-boundary point k = (0.5, 0, 0)", "valence_spin_splitting_meV": 0, "valence_spin_splitting_coefficient_α_eV_Å": 0, "conduction_spin_splitting_meV": 0, "conduction_spin_splitting_coefficient_α_eV_Å": 0}, "ground_state": {"method": "r²SCAN+rVV10", "program": "dft", "energy_above_hull_meV_per_atom": 245, "magnetic_order": "none"}, "notes_on_the_results": {"notes": ["Without the coupling, neither edge is a threefold level that lies clear of the other bands, so no split-off energy is given.", "The remaining notes are on the crystal's structure and ground state.", "Its volume ends 6% smaller than in the measured structure from which it began. The calculation leaves out thermal and zero-point expansion."]}, "run_times": {"this_property": ["r²SCAN single point, 2 runs (52 atoms): 10 s (20 k-points) and 21 s (80 k-points) on 16 vCPUs (AMD EPYC).", "r²SCAN single point with band energies, 3 runs (52 atoms, 20 k-points): from 17 s (bands at 33 k-points) to 38 s (bands at 70 k-points) on 16 vCPUs (AMD EPYC), summing to 81 s.", "r²SCAN+SOC single point with band energies (52 atoms, 20 k-points, with a search for the band edges over many further k-points): 27 s on 16 vCPUs (AMD EPYC).", "Together these used 37 vCPU-minutes."]}}